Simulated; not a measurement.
{"formula": "TiNb3V", "space_group": "P2_1/m", "property": "magnetic ground state among collinear orders", "method": {"name": "r²SCAN", "program": "dft", "known_error": "On metals of V to Ni other than oxides and halides in our tests, it told rightly whether a magnet has a net moment or is an antiferromagnet in 82 of 96, made strong magnets' net moments 14% too large on average, and gave moments to 13 of 22 that have no magnetic order. Its competing phases and elements may have used any of our builds. Put on one zero, their energies agreed within 0.13 meV per atom in nine of ten, but about one magnetic run in fifty ended in another state."}, "notes": ["The moments are spins alone, and a site's is that within a sphere whose radius is about 0.4 of its atom's shortest bond.", "A label such as Nb1 counts that element's sites, in the structure's order.", "Plain r²SCAN's moments in the antiferromagnetic metals that we tested were about right where the measured ones are large, but 1 to 2 μB too high where those are about 2 μB or less. Plain r²SCAN also gives moments, small or large, to many metals that have no magnetic order."], "caution": "Some of these results are doubtful; see the notes after them.", "values": {"magnetic_order": "antiferromagnetic", "kind_of_order_is_decided_in_this_method": true, "net_moment_μB_per_formula_unit": 0.0, "site_moments_μB": {"Ti": [0.34, -0.34], "Nb1": [0.07, -0.07], "Nb2": [0.11, -0.11], "Nb3": [0.05, -0.05], "V": [1.51, -1.51]}, "list_of_orders": [{"order": "spins opposed in none of the Ti–Ti pairs at 2.80 Å, none of the V–V pairs at 2.80 Å, all of the Ti–V pairs at 2.81 Å, none of the V–V pairs at 4.54 Å and all of the Ti–Ti pairs at 7.32 Å (0.6 μB on Ti)", "energy_meV_per_magnetic_atom": -10.3}, {"order": "the ground state's order (spins opposed in all of the Ti–Ti pairs at 2.80 Å, all of the V–V pairs at 2.80 Å, none of the Ti–V pairs at 2.81 Å, half of the V–V pairs at 4.54 Å and none of the Ti–Ti pairs at 7.32 Å)", "energy_meV_per_magnetic_atom": -5.0}, {"order": "spins opposed in all of the Ti–Ti pairs at 2.80 Å, all of the V–V pairs at 2.80 Å, none of the Ti–V pairs at 2.81 Å, half of the V–V pairs at 4.54 Å and all of the Ti–Ti pairs at 7.32 Å", "energy_meV_per_magnetic_atom": -2.6}, {"order": "Ti opposed to V (spins opposed in none of the Ti–Ti pairs at 2.80 Å, none of the V–V pairs at 2.80 Å, all of the Ti–V pairs at 2.81 Å, none of the V–V pairs at 4.54 Å and none of the Ti–Ti pairs at 7.32 Å) (0.6 μB on Ti)", "energy_meV_per_magnetic_atom": 0}]}, "structure": {"cell": {"a": 2.822, "b": 4.501, "c": 13.476, "beta": 92.39}, "sites": [["Ti", "2e", 0.2446, 0.25, 0.2561], ["Nb", "2e", 0.4183, 0.25, 0.8425], ["Nb", "2e", 0.6533, 0.25, 0.4497], ["Nb", "2e", 0.8455, 0.25, 0.0524], ["V", "2e", 0.0697, 0.25, 0.6479]], "relaxed_in": "r²SCAN", "starting_structure": "a calculated one from the Alexandria database"}, "ground_state": {"method": "r²SCAN", "program": "dft", "energy_above_hull_meV_per_atom": 48}, "notes_on_the_results": {"notes": ["By their coarse meshes of k-points, the list's energies can be several meV off.", "Spins are opposed in all of the V–V pairs at 2.82 Å. The spins form (101) layers 1.2 to 1.5 Å apart, two up and two down.", "This is the lowest state found from 21 collinear starts. The list's distances and energies, per V, are from rougher runs with fewer k-points, on the structure relaxed from parallel spins. With the two compared states relaxed and with the full k-points, this state lies 19.3 meV per V below the state that parallel spins led to. The order that is lowest in the list ends 8.5 meV per V above this one. Some spins of a parallel start turned over by themselves, so there is no relaxed parallel state to compare with. The list leaves out further states, from +30 up.", "This order ends lower than in the list, after a relaxation that strains the crystal by up to 1.2% and shifts atoms by up to 0.04 Å."]}}